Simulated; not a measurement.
{"material": "WSi₂ on diamond(110)", "family": "contacts to diamond", "design": {"semiconductor": "diamond", "face": "(110)", "contact": "WSi2", "termination": null}, "name": "WSi₂ on diamond(110)", "semiconductor": "diamond", "semiconductor_face": "(110)", "contact": "WSi2", "contact_structure": "MoSi₂ type", "contact_space_group": "I4/mmm", "spin": "none, so any magnetic order is left out", "terminating_element": null, "segregated_element": null, "method": "Periodic cells of alternating semiconductor and contact, each with two interfaces and its own orientation of the contact, which takes the strain. The learned potential PET-MAD chose each cell's endings and arrangement. Our DFT code then relaxed all but the semiconductor's middle in r²SCAN (PAW, 480 eV). A barrier joins r²SCAN's Fermi level to the bulk's HSE06 band edges through the electrostatic potential in that middle, with spin–orbit coupling in the valence edge. It and the interface energy are means of the cell's two interfaces. The interface energy is against the bulk semiconductor and the strained contact, whose strain energy is the learned potential's, at the chemical potentials given, which are in the middle of any range that is left free, and against the pure element for any added atoms. That with no reservoir has each cell at the potentials that favour it least, of those that the two crystals allow. A relaxation has settled once its forces are under 0.12 eV/Å and the next step promises under 0.03 eV, or once they are under 0.35 eV/Å and two steps have gained under 0.03 eV.", "check_against_measurements": {"summary": "This method failed its comparison with measurements on such contacts. Against published hole barriers of 38 contacts on bare or terminated diamond, it was 0.62 eV off (root mean square), and 0.31 eV too high on average. The difference between two contacts or terminations was 0.66 eV off, which ties with the 0.67 eV of predicting none. Compounds and interface energies are unchecked. That comparison came before terminated faces were made to keep their order, and a rerun of most of those cases was no better. The calculated gap is 5.30 eV, against a measured 5.47 (as quoted by Baumann and Nemanich, Journal of Applied Physics 83, 2072, 1998). So these values are this method's, and aren't known to be a real contact's.", "properties": {}}, "notes": ["every interface is clean and at 0 K; the search lets the outer 3 to 4 Å of each crystal mix, which for a reactive metal can take up most or all of the contact, as that may be only 11 Å thick", "the search is short and can miss the lowest arrangement, and the barriers have no image lowering or band bending", "the k-mesh is shifted to leave out the zone's centre, so states at a band's very edge aren't sampled; a negative barrier means that the Fermi level lies in the band, and its size is rough", "VASP supplied the band edges' small steps from the k-mesh to the true extrema, and the spin–orbit shift"], "caution": "Some of these results are doubtful; see the notes after them.", "electron_barrier_eV": 4.37, "hole_barrier_eV": 0.93, "hse06_band_gap_eV": 5.3, "interface_energy_J_per_m2": 5.0, "interface_energy_with_no_reservoir_J_per_m2": 5.24, "values_are": "means over the cells", "cells_without_a_result": 0, "barrier_standard_error_eV": 0.07, "barrier_standard_error_is": "from the difference between a cell's two interfaces", "chemical_potentials_against_the_elements_eV": {"C": 0.0, "W": -0.47, "Si": -0.23}, "cells": [{"contact_face": "(101)", "contact_strains_percent": [2.7, -3.4], "area_angstrom2": 53.8, "formula": "C144Si32W20", "electron_barrier_eV": 4.44, "hole_barrier_eV": 0.86, "interface_energy_J_per_m2": 5.12, "k_mesh": [6, 2, 1], "largest_force_eV_per_angstrom": 0.348, "relaxation_settled": true, "thickest_mixed_layer_angstrom": 0.0, "contact_atoms": 52, "contact_atoms_over_3.6_angstrom_from_the_semiconductors": 32, "structure_from_the_learned_potential": {"lattice_angstrom": [[-2.518, 3.561, 0.0], [-10.071, -7.121, 0.0], [4.516, 2.169, 29.05]], "species": ["W", "W", "W", "W", "Si", "Si", "Si", "Si", "Si", "Si", "Si", "Si", "W", "W", "W", "W", "C", "C", "C", "C", "C", "C", "C", "C", "C", "C", "C", "C", "C", "C", "C", "C", "C", "C", "C", "C", "C", "C", "C", "C", "C", "C", "C", "C", "C", "C", "C", "C", "C", "C", "C", "C", "C", "C", "C", "C", "C", "C", "C", "C", "C", "C", "C", "C", "C", "C", "C", "C", "C", "C", "C", "C", "C", "C", "C", "C", "C", "C", "C", "C", "C", "C", "C", "C", "C", "C", "C", "C", "C", "C", "C", "C", "C", "C", "C", "C", "C", "C", "C", "C", "C", "C", "C", "C", "C", "C", "C", "C", "C", "C", "C", "C", "C", "C", "C", "C", "C", "C", "C", "C", "C", "C", "C", "C", "C", "C", "C", "C", "C", "C", "C", "C", "C", "C", "C", "C", "C", "C", "C", "C", "C", "C", "C", "C", "C", "C", "C", "C", "C", "C", "C", "C", "C", "C", "C", "C", "C", "C", "C", "C", "W", "W", "W", "W", "Si", "Si", "Si", "Si", "Si", "Si", "Si", "Si", "W", "W", "W", "W", "Si", "Si", "Si", "Si", "Si", "Si", "Si", "Si", "W", "W", "W", "W", "Si", "Si", "Si", "Si", "Si", "Si", "Si", "Si"], "cartesian_positions_angstrom": [[-5.089, -0.405, -11.604], [-3.172, 2.281, -11.594], [-6.964, -3.061, -11.575], [-8.854, -5.736, -11.559], [-2.643, -0.023, -10.612], [-4.601, -2.687, -10.552], [-8.955, -1.786, -10.533], [-10.859, -4.463, -10.501], [-4.688, 1.246, -9.646], [-8.434, -4.053, -9.592], [-6.562, -1.318, -9.516], [-10.319, -6.697, -9.455], [-4.076, -1.01, -8.76], [-2.38, 1.636, -8.68], [-10.334, -2.782, -8.636], [-6.145, -3.626, -8.583], [-10.093, -4.41, -6.959], [-8.813, -5.268, -6.945], [-2.565, -0.932, -6.938], [-6.302, -1.859, -6.931], [-7.564, -0.987, -6.927], [-8.87, -1.768, -6.924], [-3.758, 1.85, -6.898], [-7.53, -4.452, -6.877], [-11.348, -5.27, -6.861], [-5.055, -0.986, -6.861], [-3.793, -1.771, -6.824], [-2.534, 2.621, -6.787], [-2.535, 0.022, -5.699], [-3.799, 0.87, -5.692], [-10.075, -7.062, -5.685], [-8.821, -2.696, -5.672], [-8.818, -6.199, -5.673], [-1.265, 0.891, -5.673], [-5.048, -0.016, -5.681], [-6.302, 0.83, -5.675], [-7.565, -0.042, -5.671], [-10.084, -3.543, -5.668], [-7.559, -3.551, -5.654], [-6.304, -2.703, -5.649], [-3.784, 1.78, -4.423], [-2.528, -0.894, -4.419], [-8.817, -5.327, -4.402], [-8.81, -1.783, -4.409], [-11.343, -5.338, -4.404], [-3.785, -1.794, -4.404], [-2.524, 2.679, -4.408], [-10.084, -4.446, -4.401], [-7.549, -0.904, -4.398], [-6.287, -1.794, -4.398], [-5.038, -0.897, -4.401], [-7.552, -4.454, -4.394], [-2.518, 0.0, -3.147], [-3.777, -2.67, -3.147], [0.0, 0.0, -3.147], [-3.777, 0.89, -3.147], [-10.071, -3.561, -3.147], [-1.259, 0.89, -3.147], [-7.553, -3.561, -3.147], [-8.812, -6.231, -3.147], [-5.036, -3.561, -3.147], [-8.812, -2.67, -3.147], [-5.036, 0.0, -3.147], [-6.294, -2.67, -3.147], [-1.259, 1.78, -1.888], [-2.518, -0.89, -1.888], [-8.812, -5.341, -1.888], [-2.518, 2.67, -1.888], [-8.812, -1.78, -1.888], [-10.071, -4.451, -1.888], [-6.294, -1.78, -1.888], [-7.553, -4.451, -1.888], [-3.777, -1.78, -1.888], [-7.553, -0.89, -1.888], [-3.777, 1.78, -1.888], [-5.036, -0.89, -1.888], [-10.071, -3.561, -0.629], [-1.259, 0.89, -0.629], [-7.553, -3.561, -0.629], [-8.812, -6.231, -0.629], [-5.036, -3.561, -0.629], [-8.812, -2.67, -0.629], [-5.036, 0.0, -0.629], [-6.294, -2.67, -0.629], [-2.518, 0.0, -0.629], [-3.777, -2.67, -0.629], [0.0, 0.0, -0.629], [-3.777, 0.89, -0.629], [-8.812, -1.78, 0.629], [-10.071, -4.451, 0.629], [-6.294, -1.78, 0.629], [-7.553, -4.451, 0.629], [-3.777, -1.78, 0.629], [-7.553, -0.89, 0.629], [-3.777, 1.78, 0.629], [-5.036, -0.89, 0.629], [-11.33, -5.341, 0.629], [-2.518, -0.89, 0.629], [-8.812, -5.341, 0.629], [-2.518, 2.67, 0.629], [-5.036, -3.561, 1.888], [-8.812, -2.67, 1.888], [-5.036, 0.0, 1.888], [-6.294, -2.67, 1.888], [-2.518, 0.0, 1.888], [-3.777, -2.67, 1.888], [0.0, 0.0, 1.888], [-3.777, 0.89, 1.888], [-10.071, -3.561, 1.888], [-1.259, 0.89, 1.888], [-7.553, -3.561, 1.888], [-11.33, -2.67, 1.888], [-3.777, -1.78, 3.147], [-7.553, -0.89, 3.147], [-3.777, 1.78, 3.147], [-5.036, -0.89, 3.147], [-1.259, 1.78, 3.147], [-2.518, -0.89, 3.147], [-8.812, -5.341, 3.147], [-2.518, 2.67, 3.147], [-8.812, -1.78, 3.147], [-10.071, -4.451, 3.147], [-6.294, -1.78, 3.147], [-7.553, -4.451, 3.147], [-11.337, -2.666, 4.397], [-10.072, -3.549, 4.397], [-7.545, -3.564, 4.396], [-5.038, -0.016, 4.407], [-8.807, -2.672, 4.404], [-1.263, 0.907, 4.409], [-5.028, -3.573, 4.408], [-6.288, -2.682, 4.403], [-6.289, 0.882, 4.404], [-10.082, -7.11, 4.401], [-2.515, 0.001, 4.423], [-3.778, 0.882, 4.414], [-8.818, -5.315, 5.648], [-7.556, -4.472, 5.655], [-8.807, -1.768, 5.68], [-10.068, -4.411, 5.667], [-6.3, -1.82, 5.678], [-11.331, -5.278, 5.681], [-7.548, -0.913, 5.676], [-3.776, -1.787, 5.676], [-5.041, -0.96, 5.681], [-2.518, 2.679, 5.675], [-2.51, -0.912, 5.7], [-3.77, 1.795, 5.685], [-5.035, 0.036, 6.787], [-1.251, 0.871, 6.818], [-10.063, -7.037, 6.856], [-6.284, 0.812, 6.861], [-7.586, -3.572, 6.882], [-3.809, 0.806, 6.888], [-10.07, -3.476, 6.927], [-8.764, -2.696, 6.934], [-8.815, -6.166, 6.928], [-6.303, -2.76, 6.941], [-2.478, 0.038, 6.937], [-7.535, -0.045, 6.964], [-8.972, -4.411, 8.584], [-7.3, -1.694, 8.636], [-5.182, 1.005, 8.687], [-0.977, 0.087, 8.758], [-4.795, -1.341, 9.464], [-11.074, -3.161, 9.514], [-6.682, -3.98, 9.594], [-2.878, 1.393, 9.646], [-6.781, -0.014, 10.501], [-8.686, -2.69, 10.528], [-10.522, -5.355, 10.547], [-2.408, -0.898, 10.614], [-6.27, -2.301, 11.558], [-8.16, -4.977, 11.57], [-4.4, 0.36, 11.594], [-2.483, 3.047, 11.6], [-10.144, -3.703, 12.542], [-1.965, 0.753, 12.565], [-3.871, -1.931, 12.55], [-8.255, -1.028, 12.526], [-9.595, -5.978, 13.533], [-3.948, 2.022, 13.533], [-5.834, -0.646, 13.527], [-7.71, -3.308, 13.516], [-9.703, -2.04, 14.515], [-11.598, -4.715, 14.523], [-3.424, -0.269, 14.532], [-5.305, -2.934, 14.524], [-9.174, -4.332, 15.516], [-1.01, 0.108, 15.514], [-5.413, 1.0, 15.533], [-7.289, -1.663, 15.524], [-11.158, -3.062, 16.482], [-2.98, 1.394, 16.505], [-4.868, -1.28, 16.523], [-6.735, -3.939, 16.501]]}, "structure_relaxed_in_r2scan": {"lattice_angstrom": [[-2.518, 3.561, 0.0], [-10.071, -7.121, 0.0], [4.591, 2.353, 29.049]], "species": ["W", "W", "W", "W", "Si", "Si", "Si", "Si", "Si", "Si", "Si", "Si", "W", "W", "W", "W", "C", "C", "C", "C", "C", "C", "C", "C", "C", "C", "C", "C", "C", "C", "C", "C", "C", "C", "C", "C", "C", "C", "C", "C", "C", "C", "C", "C", "C", "C", "C", "C", "C", "C", "C", "C", "C", "C", "C", "C", "C", "C", "C", "C", "C", "C", "C", "C", "C", "C", "C", "C", "C", "C", "C", "C", "C", "C", "C", "C", "C", "C", "C", "C", "C", "C", "C", "C", "C", "C", "C", "C", "C", "C", "C", "C", "C", "C", "C", "C", "C", "C", "C", "C", "C", "C", "C", "C", "C", "C", "C", "C", "C", "C", "C", "C", "C", "C", "C", "C", "C", "C", "C", "C", "C", "C", "C", "C", "C", "C", "C", "C", "C", "C", "C", "C", "C", "C", "C", "C", "C", "C", "C", "C", "C", "C", "C", "C", "C", "C", "C", "C", "C", "C", "C", "C", "C", "C", "C", "C", "C", "C", "C", "C", "W", "W", "W", "W", "Si", "Si", "Si", "Si", "Si", "Si", "Si", "Si", "W", "W", "W", "W", "Si", "Si", "Si", "Si", "Si", "Si", "Si", "Si", "W", "W", "W", "W", "Si", "Si", "Si", "Si", "Si", "Si", "Si", "Si"], "cartesian_positions_angstrom": [[-5.127, -0.466, -11.576], [-3.213, 2.196, -11.603], [-6.975, -3.135, -11.542], [-8.886, -5.862, -11.566], [-2.654, -0.072, -10.735], [-4.613, -2.707, -10.478], [-8.992, -1.903, -10.491], [-10.872, -4.603, -10.446], [-4.748, 1.291, -9.695], [-8.533, -4.204, -9.603], [-6.609, -1.4, -9.531], [-10.307, -6.882, -9.385], [-4.056, -0.888, -8.738], [-2.401, 1.332, -8.664], [-10.356, -2.876, -8.62], [-6.198, -3.72, -8.552], [-10.092, -4.43, -6.945], [-8.793, -5.28, -6.946], [-2.54, -0.906, -6.917], [-6.302, -1.859, -6.911], [-7.556, -0.979, -6.916], [-8.888, -1.757, -6.94], [-3.754, 1.844, -6.866], [-7.552, -4.439, -6.827], [-11.362, -5.273, -6.858], [-5.046, -0.994, -6.862], [-3.78, -1.756, -6.829], [-2.532, 2.612, -6.766], [-2.527, 0.013, -5.683], [-3.79, 0.867, -5.688], [-10.077, -7.043, -5.688], [-8.824, -2.686, -5.672], [-8.807, -6.198, -5.679], [-1.272, 0.893, -5.668], [-5.044, -0.015, -5.688], [-6.292, 0.834, -5.69], [-7.557, -0.036, -5.678], [-10.08, -3.554, -5.67], [-7.558, -3.536, -5.639], [-6.299, -2.703, -5.652], [-3.777, 1.783, -4.414], [-2.521, -0.899, -4.414], [-8.815, -5.332, -4.404], [-8.82, -1.777, -4.414], [-11.335, -5.334, -4.405], [-3.779, -1.79, -4.41], [-2.515, 2.673, -4.406], [-10.079, -4.447, -4.401], [-7.551, -0.903, -4.406], [-6.285, -1.786, -4.408], [-5.031, -0.897, -4.407], [-7.562, -4.451, -4.386], [-2.518, 0.0, -3.147], [-3.777, -2.67, -3.147], [0.0, 0.0, -3.147], [-3.777, 0.89, -3.147], [-10.071, -3.561, -3.147], [-1.259, 0.89, -3.147], [-7.553, -3.561, -3.147], [-8.812, -6.231, -3.147], [-5.036, -3.561, -3.147], [-8.812, -2.67, -3.147], [-5.036, 0.0, -3.147], [-6.294, -2.67, -3.147], [-1.259, 1.78, -1.888], [-2.518, -0.89, -1.888], [-8.812, -5.341, -1.888], [-2.518, 2.67, -1.888], [-8.812, -1.78, -1.888], [-10.071, -4.451, -1.888], [-6.294, -1.78, -1.888], [-7.553, -4.451, -1.888], [-3.777, -1.78, -1.888], [-7.553, -0.89, -1.888], [-3.777, 1.78, -1.888], [-5.036, -0.89, -1.888], [-10.071, -3.561, -0.629], [-1.259, 0.89, -0.629], [-7.553, -3.561, -0.629], [-8.812, -6.231, -0.629], [-5.036, -3.561, -0.629], [-8.812, -2.67, -0.629], [-5.036, 0.0, -0.629], [-6.294, -2.67, -0.629], [-2.518, 0.0, -0.629], [-3.777, -2.67, -0.629], [0.0, 0.0, -0.629], [-3.777, 0.89, -0.629], [-8.812, -1.78, 0.629], [-10.071, -4.451, 0.629], [-6.294, -1.78, 0.629], [-7.553, -4.451, 0.629], [-3.777, -1.78, 0.629], [-7.553, -0.89, 0.629], [-3.777, 1.78, 0.629], [-5.036, -0.89, 0.629], [-11.33, -5.341, 0.629], [-2.518, -0.89, 0.629], [-8.812, -5.341, 0.629], [-2.518, 2.67, 0.629], [-5.036, -3.561, 1.888], [-8.812, -2.67, 1.888], [-5.036, 0.0, 1.888], [-6.294, -2.67, 1.888], [-2.518, 0.0, 1.888], [-3.777, -2.67, 1.888], [0.0, 0.0, 1.888], [-3.777, 0.89, 1.888], [-10.071, -3.561, 1.888], [-1.259, 0.89, 1.888], [-7.553, -3.561, 1.888], [-11.33, -2.67, 1.888], [-3.777, -1.78, 3.147], [-7.553, -0.89, 3.147], [-3.777, 1.78, 3.147], [-5.036, -0.89, 3.147], [-1.259, 1.78, 3.147], [-2.518, -0.89, 3.147], [-8.812, -5.341, 3.147], [-2.518, 2.67, 3.147], [-8.812, -1.78, 3.147], [-10.071, -4.451, 3.147], [-6.294, -1.78, 3.147], [-7.553, -4.451, 3.147], [-11.342, -2.66, 4.404], [-10.077, -3.546, 4.405], [-7.552, -3.564, 4.394], [-5.035, -0.002, 4.409], [-8.808, -2.673, 4.412], [-1.261, 0.899, 4.41], [-5.031, -3.563, 4.4], [-6.298, -2.681, 4.403], [-6.289, 0.878, 4.4], [-10.076, -7.113, 4.409], [-2.512, -0.0, 4.416], [-3.767, 0.883, 4.411], [-8.812, -5.31, 5.652], [-7.549, -4.486, 5.642], [-8.799, -1.767, 5.666], [-10.072, -4.409, 5.684], [-6.299, -1.82, 5.68], [-11.338, -5.284, 5.69], [-7.544, -0.903, 5.666], [-3.776, -1.787, 5.662], [-5.036, -0.965, 5.692], [-2.521, 2.683, 5.689], [-2.52, -0.909, 5.686], [-3.775, 1.801, 5.683], [-5.031, 0.058, 6.77], [-1.266, 0.863, 6.827], [-10.069, -7.015, 6.861], [-6.271, 0.822, 6.855], [-7.563, -3.574, 6.823], [-3.81, 0.828, 6.859], [-10.074, -3.464, 6.921], [-8.739, -2.692, 6.938], [-8.814, -6.15, 6.915], [-6.321, -2.738, 6.947], [-2.508, 0.015, 6.912], [-7.539, -0.026, 6.941], [-8.917, -4.308, 8.548], [-7.285, -1.587, 8.619], [-5.169, 1.325, 8.665], [-0.998, -0.019, 8.734], [-4.818, -1.145, 9.381], [-11.034, -3.07, 9.527], [-6.585, -3.817, 9.606], [-2.82, 1.365, 9.697], [-6.768, 0.136, 10.449], [-8.648, -2.56, 10.491], [-10.506, -5.321, 10.478], [-2.396, -0.836, 10.737], [-6.236, -2.165, 11.568], [-8.147, -4.892, 11.542], [-4.355, 0.458, 11.603], [-2.44, 3.119, 11.575], [-10.101, -3.602, 12.523], [-1.92, 0.852, 12.584], [-3.863, -1.852, 12.553], [-8.23, -0.91, 12.506], [-9.557, -5.887, 13.516], [-3.918, 2.106, 13.559], [-5.798, -0.547, 13.546], [-7.671, -3.196, 13.484], [-9.672, -1.94, 14.501], [-11.559, -4.618, 14.524], [-3.376, -0.174, 14.548], [-5.265, -2.837, 14.525], [-9.129, -4.221, 15.49], [-0.972, 0.212, 15.533], [-5.377, 1.082, 15.566], [-7.25, -1.567, 15.504], [-11.126, -2.966, 16.466], [-2.947, 1.487, 16.525], [-4.819, -1.205, 16.544], [-6.667, -3.823, 16.496]]}}, {"contact_face": "(101)", "contact_strains_percent": [3.3, -4.0], "area_angstrom2": 53.8, "formula": "C180Si36W20", "electron_barrier_eV": 4.37, "hole_barrier_eV": 0.93, "interface_energy_J_per_m2": 5.0, "k_mesh": [4, 4, 1], "largest_force_eV_per_angstrom": 0.331, "relaxation_settled": true, "thickest_mixed_layer_angstrom": 0.0, "contact_atoms": 56, "contact_atoms_over_3.6_angstrom_from_the_semiconductors": 36, "structure_from_the_learned_potential": {"lattice_angstrom": [[5.035, 3.561, 0.0], [-5.035, 7.121, 0.0], [3.194, 0.606, 33.48]], "species": ["Si", "Si", "Si", "Si", "Si", "Si", "Si", "Si", "W", "W", "W", "W", "Si", "Si", "C", "C", "C", "C", "C", "C", "C", "C", "C", "C", "C", "C", "C", "C", "C", "C", "C", "C", "C", "C", "C", "C", "C", "C", "C", "C", "C", "C", "C", "C", "C", "C", "C", "C", "C", "C", "C", "C", "C", "C", "C", "C", "C", "C", "C", "C", "C", "C", "C", "C", "C", "C", "C", "C", "C", "C", "C", "C", "C", "C", "C", "C", "C", "C", "C", "C", "C", "C", "C", "C", "C", "C", "C", "C", "C", "C", "C", "C", "C", "C", "C", "C", "C", "C", "C", "C", "C", "C", "C", "C", "C", "C", "C", "C", "C", "C", "C", "C", "C", "C", "C", "C", "C", "C", "C", "C", "C", "C", "C", "C", "C", "C", "C", "C", "C", "C", "C", "C", "C", "C", "C", "C", "C", "C", "C", "C", "C", "C", "C", "C", "C", "C", "C", "C", "C", "C", "C", "C", "C", "C", "C", "C", "C", "C", "C", "C", "C", "C", "C", "C", "C", "C", "C", "C", "C", "C", "C", "C", "C", "C", "C", "C", "C", "C", "C", "C", "C", "C", "C", "C", "C", "C", "C", "C", "C", "C", "C", "C", "C", "C", "Si", "Si", "W", "W", "W", "W", "Si", "Si", "Si", "Si", "Si", "Si", "Si", "Si", "W", "W", "W", "W", "Si", "Si", "Si", "Si", "Si", "Si", "Si", "Si", "W", "W", "W", "W", "Si", "Si", "Si", "Si", "Si", "Si", "Si", "Si", "W", "W", "W", "W"], "cartesian_positions_angstrom": [[-0.228, 2.699, -12.153], [2.225, 4.461, -12.14], [1.033, 8.928, -12.133], [-1.536, 7.102, -12.088], [2.536, 6.964, -11.221], [-1.509, 9.521, -11.104], [-3.761, 7.891, -11.093], [-0.103, 5.087, -11.039], [3.866, 4.85, -10.381], [0.069, 7.519, -10.151], [-2.395, 5.706, -10.081], [1.331, 3.114, -10.008], [0.283, 9.88, -9.669], [1.819, 5.781, -9.376], [-1.319, 4.408, -8.264], [-2.509, 7.145, -8.255], [-0.004, 3.607, -8.221], [-1.208, 7.918, -8.185], [3.756, 4.429, -8.175], [1.298, 0.93, -8.146], [0.023, 0.084, -8.124], [2.501, 3.573, -8.123], [1.255, 7.953, -8.124], [1.265, 4.435, -8.121], [2.482, 7.079, -8.117], [0.009, 7.135, -8.068], [-1.25, 8.913, -6.966], [-1.283, 5.328, -6.962], [-0.01, 2.674, -6.958], [-2.527, 6.23, -6.947], [-3.782, 5.376, -6.948], [1.269, 1.804, -6.933], [-1.268, 1.789, -6.934], [2.526, 2.654, -6.928], [-0.004, 6.178, -6.917], [0.001, 9.8, -6.906], [1.26, 5.341, -6.867], [2.518, 6.224, -6.862], [-1.264, 8.0, -5.68], [-2.528, 7.124, -5.682], [-1.279, 4.439, -5.674], [-0.012, 3.562, -5.675], [1.241, 8.014, -5.673], [3.778, 4.446, -5.664], [-3.782, 8.023, -5.66], [-0.012, 7.109, -5.662], [0.003, 0.004, -5.657], [2.52, 3.557, -5.66], [1.253, 4.436, -5.644], [2.497, 7.123, -5.639], [-2.526, 6.232, -4.412], [-1.261, 8.9, -4.413], [-1.27, 5.339, -4.414], [1.251, 1.788, -4.403], [-3.785, 5.34, -4.41], [-0.014, 2.672, -4.412], [-0.004, 9.792, -4.402], [-0.01, 6.226, -4.4], [-1.263, 1.776, -4.406], [2.518, 2.668, -4.405], [1.255, 5.339, -4.395], [2.515, 6.23, -4.391], [-2.518, 7.121, -3.147], [1.259, 8.011, -3.147], [2.518, 3.561, -3.147], [-3.777, 8.011, -3.147], [0.0, 3.561, -3.147], [3.777, 4.451, -3.147], [0.0, 7.121, -3.147], [-1.259, 4.451, -3.147], [0.0, 0.0, -3.147], [-1.259, 8.011, -3.147], [-2.518, 3.561, -3.147], [1.259, 4.451, -3.147], [-1.259, 8.902, -1.888], [-2.518, 6.231, -1.888], [3.777, 5.341, -1.888], [2.518, 2.67, -1.888], [1.259, 5.341, -1.888], [0.0, 2.67, -1.888], [-3.777, 5.341, -1.888], [0.0, 6.231, -1.888], [1.259, 1.78, -1.888], [0.0, 9.792, -1.888], [-1.259, 5.341, -1.888], [2.518, 6.231, -1.888], [0.0, 0.0, -0.629], [-1.259, 8.011, -0.629], [0.0, 3.561, -0.629], [3.777, 4.451, -0.629], [-2.518, 3.561, -0.629], [1.259, 4.451, -0.629], [-2.518, 7.121, -0.629], [1.259, 8.011, -0.629], [2.518, 3.561, -0.629], [1.259, 0.89, -0.629], [0.0, 7.121, -0.629], [-1.259, 4.451, -0.629], [1.259, 1.78, 0.629], [0.0, 9.792, 0.629], [1.259, 5.341, 0.629], [0.0, 2.67, 0.629], [-1.259, 5.341, 0.629], [2.518, 6.231, 0.629], [-1.259, 8.902, 0.629], [-2.518, 6.231, 0.629], [-1.259, 1.78, 0.629], [2.518, 2.67, 0.629], [-3.777, 5.341, 0.629], [0.0, 6.231, 0.629], [2.518, 3.561, 1.888], [1.259, 0.89, 1.888], [-2.518, 3.561, 1.888], [1.259, 4.451, 1.888], [0.0, 7.121, 1.888], [-1.259, 4.451, 1.888], [0.0, 0.0, 1.888], [-1.259, 8.011, 1.888], [0.0, 3.561, 1.888], [3.777, 4.451, 1.888], [-2.518, 7.121, 1.888], [1.259, 8.011, 1.888], [-1.259, 1.78, 3.147], [2.518, 2.67, 3.147], [-1.259, 5.341, 3.147], [2.518, 6.231, 3.147], [-3.777, 5.341, 3.147], [0.0, 6.231, 3.147], [1.259, 1.78, 3.147], [0.0, 9.792, 3.147], [1.259, 5.341, 3.147], [0.0, 2.67, 3.147], [-1.259, 8.902, 3.147], [-2.518, 6.231, 3.147], [0.0, 3.565, 4.399], [-0.001, -0.006, 4.409], [3.778, 4.449, 4.398], [1.26, 8.01, 4.401], [-2.516, 3.559, 4.406], [-0.003, 7.125, 4.402], [1.261, 4.451, 4.408], [-1.262, 4.456, 4.406], [-2.524, 7.118, 4.412], [-3.78, 8.01, 4.405], [-1.266, 8.009, 4.407], [2.519, 3.559, 4.406], [3.781, 5.341, 5.646], [0.003, 2.676, 5.65], [1.26, 1.78, 5.663], [1.254, 8.895, 5.661], [2.522, 6.235, 5.669], [0.001, 6.227, 5.658], [1.268, 5.346, 5.666], [-1.263, 5.343, 5.668], [-1.266, 8.899, 5.671], [-0.002, 9.787, 5.674], [-2.524, 6.226, 5.675], [2.516, 2.671, 5.672], [3.779, 4.453, 6.9], [0.002, 3.575, 6.903], [1.247, 8.003, 6.916], [-1.269, 4.45, 6.919], [-3.768, 8.016, 6.924], [2.508, 7.122, 6.93], [0.002, 0.003, 6.931], [-0.004, 7.103, 6.923], [1.267, 4.452, 6.928], [2.527, 3.564, 6.936], [-1.253, 8.009, 6.942], [-2.513, 7.124, 6.941], [-1.256, 1.791, 8.124], [0.0, 2.675, 8.128], [1.254, 8.885, 8.169], [-1.27, 5.349, 8.185], [1.26, 1.834, 8.175], [-0.0, 9.75, 8.199], [-0.015, 6.203, 8.199], [2.519, 6.216, 8.197], [-1.259, 8.901, 8.209], [2.537, 2.688, 8.23], [1.262, 5.329, 8.218], [-2.529, 6.213, 8.229], [-3.784, 7.999, 9.328], [3.816, 4.489, 9.376], [-0.009, 3.578, 9.384], [0.008, 0.052, 9.38], [-1.244, 4.442, 9.39], [1.237, 7.926, 9.39], [-0.04, 7.077, 9.414], [-2.495, 3.578, 9.438], [-2.571, 7.209, 9.445], [1.262, 4.404, 9.488], [-1.272, 7.987, 9.518], [2.576, 3.604, 9.533], [-0.571, 2.236, 10.635], [0.979, 8.816, 10.932], [-0.073, 4.917, 11.27], [-1.381, 9.426, 11.343], [-3.852, 7.618, 11.411], [2.424, 6.729, 11.652], [1.356, 2.93, 12.298], [-0.021, 7.253, 12.354], [-2.269, 5.622, 12.361], [3.75, 4.613, 12.483], [-2.248, 8.036, 13.349], [0.22, 9.774, 13.391], [-0.968, 3.561, 13.402], [1.476, 5.32, 13.414], [0.436, 1.504, 14.372], [-0.816, 5.952, 14.407], [2.941, 3.274, 14.421], [1.681, 7.759, 14.422], [-3.159, 6.586, 15.371], [0.621, 3.906, 15.392], [-0.638, 8.366, 15.387], [3.134, 5.7, 15.384], [-1.745, 4.579, 16.377], [2.032, 1.899, 16.373], [0.785, 6.363, 16.381], [4.555, 3.689, 16.371], [-0.295, 2.532, 17.372], [-1.553, 6.979, 17.362], [2.223, 4.312, 17.372], [0.964, 8.767, 17.381], [-3.88, 7.607, 18.364], [-0.109, 4.936, 18.37], [-1.373, 9.383, 18.361], [2.415, 6.726, 18.369], [-2.466, 5.599, 19.37], [1.313, 2.925, 19.358], [0.05, 7.381, 19.353], [3.825, 4.718, 19.35], [-1.025, 3.56, 20.37], [-2.269, 7.985, 20.32], [1.504, 5.351, 20.321], [0.227, 9.796, 20.336]]}, "structure_relaxed_in_r2scan": {"lattice_angstrom": [[5.035, 3.561, 0.0], [-5.035, 7.121, 0.0], [3.27, 0.454, 33.57]], "species": ["Si", "Si", "Si", "Si", "Si", "Si", "Si", "Si", "W", "W", "W", "W", "Si", "Si", "C", "C", "C", "C", "C", "C", "C", "C", "C", "C", "C", "C", "C", "C", "C", "C", "C", "C", "C", "C", "C", "C", "C", "C", "C", "C", "C", "C", "C", "C", "C", "C", "C", "C", "C", "C", "C", "C", "C", "C", "C", "C", "C", "C", "C", "C", "C", "C", "C", "C", "C", "C", "C", "C", "C", "C", "C", "C", "C", "C", "C", "C", "C", "C", "C", "C", "C", "C", "C", "C", "C", "C", "C", "C", "C", "C", "C", "C", "C", "C", "C", "C", "C", "C", "C", "C", "C", "C", "C", "C", "C", "C", "C", "C", "C", "C", "C", "C", "C", "C", "C", "C", "C", "C", "C", "C", "C", "C", "C", "C", "C", "C", "C", "C", "C", "C", "C", "C", "C", "C", "C", "C", "C", "C", "C", "C", "C", "C", "C", "C", "C", "C", "C", "C", "C", "C", "C", "C", "C", "C", "C", "C", "C", "C", "C", "C", "C", "C", "C", "C", "C", "C", "C", "C", "C", "C", "C", "C", "C", "C", "C", "C", "C", "C", "C", "C", "C", "C", "C", "C", "C", "C", "C", "C", "C", "C", "C", "C", "C", "C", "Si", "Si", "W", "W", "W", "W", "Si", "Si", "Si", "Si", "Si", "Si", "Si", "Si", "W", "W", "W", "W", "Si", "Si", "Si", "Si", "Si", "Si", "Si", "Si", "W", "W", "W", "W", "Si", "Si", "Si", "Si", "Si", "Si", "Si", "Si", "W", "W", "W", "W"], "cartesian_positions_angstrom": [[-0.261, 2.81, -12.183], [2.196, 4.544, -12.16], [1.006, 9.013, -12.209], [-1.587, 7.198, -12.109], [2.492, 7.002, -11.249], [-1.521, 9.595, -11.146], [-3.776, 7.941, -11.093], [-0.149, 5.151, -11.078], [3.844, 4.97, -10.416], [0.082, 7.574, -10.168], [-2.433, 5.708, -10.06], [1.328, 3.155, -10.018], [0.225, 9.95, -9.681], [1.769, 5.817, -9.385], [-1.327, 4.417, -8.274], [-2.506, 7.132, -8.226], [-0.019, 3.597, -8.225], [-1.223, 7.93, -8.166], [3.741, 4.429, -8.198], [1.3, 0.903, -8.108], [0.017, 0.092, -8.103], [2.501, 3.56, -8.13], [1.24, 7.977, -8.107], [1.265, 4.419, -8.142], [2.47, 7.096, -8.103], [-0.003, 7.145, -8.078], [-1.251, 8.922, -6.964], [-1.285, 5.322, -6.96], [-0.009, 2.675, -6.969], [-2.517, 6.235, -6.936], [-3.783, 5.385, -6.93], [1.272, 1.81, -6.93], [-1.271, 1.796, -6.942], [2.522, 2.663, -6.93], [-0.01, 6.177, -6.926], [-0.001, 9.815, -6.903], [1.253, 5.338, -6.875], [2.508, 6.224, -6.873], [-1.256, 8.008, -5.68], [-2.516, 7.129, -5.68], [-1.271, 4.44, -5.677], [-0.015, 3.553, -5.676], [1.253, 8.007, -5.67], [3.777, 4.451, -5.672], [-3.775, 8.017, -5.661], [-0.009, 7.114, -5.663], [0.005, 0.006, -5.649], [2.52, 3.556, -5.658], [1.247, 4.432, -5.655], [2.51, 7.117, -5.637], [-2.515, 6.238, -4.413], [-1.256, 8.901, -4.412], [-1.261, 5.342, -4.417], [1.254, 1.782, -4.406], [-3.774, 5.344, -4.409], [-0.01, 2.668, -4.411], [-0.0, 9.793, -4.399], [-0.003, 6.23, -4.401], [-1.265, 1.778, -4.406], [2.518, 2.665, -4.402], [1.256, 5.34, -4.4], [2.514, 6.231, -4.391], [-2.518, 7.121, -3.147], [1.259, 8.011, -3.147], [2.518, 3.561, -3.147], [-3.777, 8.011, -3.147], [0.0, 3.561, -3.147], [3.777, 4.451, -3.147], [0.0, 7.121, -3.147], [-1.259, 4.451, -3.147], [0.0, 0.0, -3.147], [-1.259, 8.011, -3.147], [-2.518, 3.561, -3.147], [1.259, 4.451, -3.147], [-1.259, 8.902, -1.888], [-2.518, 6.231, -1.888], [3.777, 5.341, -1.888], [2.518, 2.67, -1.888], [1.259, 5.341, -1.888], [0.0, 2.67, -1.888], [-3.777, 5.341, -1.888], [0.0, 6.231, -1.888], [1.259, 1.78, -1.888], [0.0, 9.792, -1.888], [-1.259, 5.341, -1.888], [2.518, 6.231, -1.888], [0.0, 0.0, -0.629], [-1.259, 8.011, -0.629], [0.0, 3.561, -0.629], [3.777, 4.451, -0.629], [-2.518, 3.561, -0.629], [1.259, 4.451, -0.629], [-2.518, 7.121, -0.629], [1.259, 8.011, -0.629], [2.518, 3.561, -0.629], [1.259, 0.89, -0.629], [0.0, 7.121, -0.629], [-1.259, 4.451, -0.629], [1.259, 1.78, 0.629], [0.0, 9.792, 0.629], [1.259, 5.341, 0.629], [0.0, 2.67, 0.629], [-1.259, 5.341, 0.629], [2.518, 6.231, 0.629], [-1.259, 8.902, 0.629], [-2.518, 6.231, 0.629], [-1.259, 1.78, 0.629], [2.518, 2.67, 0.629], [-3.777, 5.341, 0.629], [0.0, 6.231, 0.629], [2.518, 3.561, 1.888], [1.259, 0.89, 1.888], [-2.518, 3.561, 1.888], [1.259, 4.451, 1.888], [0.0, 7.121, 1.888], [-1.259, 4.451, 1.888], [0.0, 0.0, 1.888], [-1.259, 8.011, 1.888], [0.0, 3.561, 1.888], [3.777, 4.451, 1.888], [-2.518, 7.121, 1.888], [1.259, 8.011, 1.888], [-1.259, 1.78, 3.147], [2.518, 2.67, 3.147], [-1.259, 5.341, 3.147], [2.518, 6.231, 3.147], [-3.777, 5.341, 3.147], [0.0, 6.231, 3.147], [1.259, 1.78, 3.147], [0.0, 9.792, 3.147], [1.259, 5.341, 3.147], [0.0, 2.67, 3.147], [-1.259, 8.902, 3.147], [-2.518, 6.231, 3.147], [0.002, 3.563, 4.404], [-0.002, 0.002, 4.403], [3.775, 4.453, 4.402], [1.259, 8.015, 4.406], [-2.519, 3.562, 4.406], [0.001, 7.122, 4.404], [1.261, 4.452, 4.409], [-1.261, 4.451, 4.403], [-2.518, 7.127, 4.409], [-3.779, 8.013, 4.405], [-1.256, 8.014, 4.411], [2.518, 3.559, 4.409], [3.778, 5.344, 5.651], [0.001, 2.672, 5.656], [1.262, 1.786, 5.66], [1.259, 8.904, 5.662], [2.518, 6.23, 5.664], [0.001, 6.233, 5.665], [1.262, 5.346, 5.668], [-1.26, 5.345, 5.661], [-1.258, 8.904, 5.672], [0.001, 9.793, 5.665], [-2.518, 6.233, 5.671], [2.522, 2.672, 5.676], [3.785, 4.455, 6.898], [0.003, 3.577, 6.912], [1.256, 8.005, 6.911], [-1.269, 4.454, 6.915], [-3.77, 8.024, 6.924], [2.514, 7.116, 6.928], [0.008, 0.004, 6.927], [-0.004, 7.117, 6.92], [1.268, 4.455, 6.931], [2.53, 3.568, 6.939], [-1.264, 8.006, 6.936], [-2.523, 7.125, 6.941], [-1.254, 1.791, 8.136], [0.004, 2.673, 8.132], [1.253, 8.881, 8.162], [-1.262, 5.349, 8.187], [1.266, 1.834, 8.192], [0.004, 9.755, 8.192], [-0.013, 6.207, 8.19], [2.524, 6.22, 8.202], [-1.26, 8.9, 8.2], [2.54, 2.691, 8.226], [1.264, 5.338, 8.224], [-2.529, 6.21, 8.227], [-3.78, 7.986, 9.34], [3.822, 4.481, 9.369], [-0.007, 3.592, 9.4], [0.012, 0.034, 9.373], [-1.247, 4.445, 9.386], [1.235, 7.928, 9.368], [-0.039, 7.103, 9.377], [-2.492, 3.585, 9.461], [-2.558, 7.203, 9.43], [1.276, 4.417, 9.482], [-1.271, 7.998, 9.492], [2.585, 3.598, 9.538], [-0.518, 2.2, 10.646], [1.029, 8.753, 10.944], [-0.074, 4.868, 11.273], [-1.349, 9.433, 11.323], [-3.864, 7.566, 11.434], [2.447, 6.615, 11.681], [1.402, 2.873, 12.341], [-0.005, 7.203, 12.357], [-2.262, 5.549, 12.411], [3.797, 4.582, 12.515], [-2.194, 7.947, 13.374], [0.249, 9.692, 13.474], [-0.939, 3.481, 13.422], [1.514, 5.214, 13.446], [0.503, 1.42, 14.403], [-0.772, 5.876, 14.44], [2.975, 3.187, 14.456], [1.725, 7.674, 14.436], [-3.114, 6.513, 15.412], [0.649, 3.836, 15.436], [-0.598, 8.28, 15.423], [3.177, 5.621, 15.415], [-1.71, 4.497, 16.413], [2.077, 1.821, 16.427], [0.827, 6.283, 16.433], [4.602, 3.612, 16.409], [-0.255, 2.459, 17.418], [-1.516, 6.906, 17.41], [2.262, 4.239, 17.418], [1.005, 8.694, 17.426], [-3.836, 7.543, 18.422], [-0.078, 4.867, 18.426], [-1.338, 9.317, 18.402], [2.448, 6.658, 18.409], [-2.432, 5.527, 19.423], [1.348, 2.858, 19.42], [0.087, 7.32, 19.412], [3.875, 4.644, 19.4], [-1.014, 3.498, 20.433], [-2.236, 7.926, 20.4], [1.549, 5.292, 20.38], [0.261, 9.723, 20.394]]}}, {"contact_face": "(101)", "contact_strains_percent": [2.7, -3.4], "area_angstrom2": 53.8, "formula": "C144Si32W20", "electron_barrier_eV": 4.26, "hole_barrier_eV": 1.04, "interface_energy_J_per_m2": 5.04, "k_mesh": [6, 2, 1], "largest_force_eV_per_angstrom": 0.242, "relaxation_settled": true, "thickest_mixed_layer_angstrom": 0.0, "contact_atoms": 52, "contact_atoms_over_3.6_angstrom_from_the_semiconductors": 36, "structure_from_the_learned_potential": {"lattice_angstrom": [[2.518, 3.561, 0.0], [-10.071, 7.121, 0.0], [-1.142, -0.812, 29.045]], "species": ["W", "W", "W", "W", "Si", "Si", "Si", "Si", "Si", "Si", "Si", "Si", "W", "W", "W", "W", "C", "C", "C", "C", "C", "C", "C", "C", "C", "C", "C", "C", "C", "C", "C", "C", "C", "C", "C", "C", "C", "C", "C", "C", "C", "C", "C", "C", "C", "C", "C", "C", "C", "C", "C", "C", "C", "C", "C", "C", "C", "C", "C", "C", "C", "C", "C", "C", "C", "C", "C", "C", "C", "C", "C", "C", "C", "C", "C", "C", "C", "C", "C", "C", "C", "C", "C", "C", "C", "C", "C", "C", "C", "C", "C", "C", "C", "C", "C", "C", "C", "C", "C", "C", "C", "C", "C", "C", "C", "C", "C", "C", "C", "C", "C", "C", "C", "C", "C", "C", "C", "C", "C", "C", "C", "C", "C", "C", "C", "C", "C", "C", "C", "C", "C", "C", "C", "C", "C", "C", "C", "C", "C", "C", "C", "C", "C", "C", "C", "C", "C", "C", "C", "C", "C", "C", "C", "C", "C", "C", "C", "C", "C", "C", "W", "W", "W", "W", "Si", "Si", "Si", "Si", "Si", "Si", "Si", "Si", "W", "W", "W", "W", "Si", "Si", "Si", "Si", "Si", "Si", "Si", "Si", "W", "W", "W", "W", "Si", "Si", "Si", "Si", "Si", "Si", "Si", "Si"], "cartesian_positions_angstrom": [[-7.583, 6.418, -11.6], [1.858, 3.745, -11.596], [-4.419, 5.519, -11.554], [-1.286, 4.639, -11.547], [-3.889, 7.834, -10.595], [-0.155, 2.5, -10.593], [-7.062, 8.727, -10.595], [-3.273, 3.378, -10.458], [-5.832, 6.622, -9.586], [0.466, 4.808, -9.56], [-8.987, 7.471, -9.553], [-2.7, 5.65, -9.439], [-5.28, 8.903, -8.747], [1.595, 2.67, -8.719], [-1.438, 3.493, -8.62], [-4.776, 4.482, -8.595], [-1.263, 5.328, -6.97], [-2.491, 6.26, -6.956], [0.009, 2.672, -6.913], [-6.284, 5.317, -6.904], [-2.517, 2.643, -6.902], [-3.769, 5.404, -6.881], [-5.029, 6.142, -6.874], [-1.252, 1.886, -6.876], [-6.291, 8.939, -6.844], [-7.55, 6.162, -6.838], [1.272, 1.833, -6.817], [-7.553, 9.749, -6.808], [-1.252, 0.886, -5.714], [-5.037, 7.124, -5.699], [-1.268, 4.461, -5.678], [-7.537, 7.132, -5.684], [-8.807, 7.992, -5.675], [-0.001, 3.604, -5.678], [-5.013, 3.559, -5.662], [-6.289, 7.988, -5.67], [-3.768, 7.967, -5.672], [0.006, 0.034, -5.657], [-2.519, 3.575, -5.661], [-3.764, 4.448, -5.659], [0.004, 2.68, -4.414], [-5.037, 6.217, -4.409], [-7.552, 6.225, -4.407], [-1.257, 1.795, -4.417], [-1.264, 5.345, -4.405], [-2.523, 2.672, -4.402], [-6.296, 5.332, -4.407], [-2.517, 6.226, -4.402], [-6.289, 8.9, -4.402], [-7.547, 9.798, -4.402], [1.264, 1.793, -4.404], [-3.773, 5.342, -4.398], [-7.553, 7.121, -3.147], [-6.294, 8.011, -3.147], [-2.518, 7.121, -3.147], [-3.777, 4.451, -3.147], [-5.036, 7.121, -3.147], [-3.777, 8.011, -3.147], [-2.518, 3.561, -3.147], [-1.259, 4.451, -3.147], [-7.553, 10.682, -3.147], [-8.812, 8.011, -3.147], [0.0, 3.561, -3.147], [-1.259, 0.89, -3.147], [-6.294, 8.902, -1.888], [-7.553, 6.231, -1.888], [-3.777, 5.341, -1.888], [-2.518, 6.231, -1.888], [-6.294, 5.341, -1.888], [-5.036, 6.231, -1.888], [-1.259, 5.341, -1.888], [-2.518, 2.67, -1.888], [-8.812, 8.902, -1.888], [-7.553, 9.792, -1.888], [-1.259, 1.78, -1.888], [0.0, 2.67, -1.888], [-7.553, 7.121, -0.629], [-6.294, 8.011, -0.629], [-2.518, 7.121, -0.629], [-3.777, 4.451, -0.629], [-5.036, 7.121, -0.629], [-3.777, 8.011, -0.629], [-2.518, 3.561, -0.629], [-1.259, 4.451, -0.629], [-7.553, 10.682, -0.629], [-8.812, 8.011, -0.629], [0.0, 3.561, -0.629], [1.259, 4.451, -0.629], [-6.294, 8.902, 0.629], [-7.553, 6.231, 0.629], [-3.777, 5.341, 0.629], [-2.518, 6.231, 0.629], [-6.294, 5.341, 0.629], [-5.036, 6.231, 0.629], [-1.259, 5.341, 0.629], [-2.518, 2.67, 0.629], [-8.812, 8.902, 0.629], [-7.553, 9.792, 0.629], [-1.259, 1.78, 0.629], [0.0, 2.67, 0.629], [-7.553, 7.121, 1.888], [-6.294, 8.011, 1.888], [-2.518, 7.121, 1.888], [-3.777, 4.451, 1.888], [-5.036, 7.121, 1.888], [-3.777, 8.011, 1.888], [-2.518, 3.561, 1.888], [-1.259, 4.451, 1.888], [-7.553, 10.682, 1.888], [-8.812, 8.011, 1.888], [0.0, 3.561, 1.888], [1.259, 4.451, 1.888], [-6.294, 8.902, 3.147], [-7.553, 6.231, 3.147], [-3.777, 5.341, 3.147], [-2.518, 6.231, 3.147], [-6.294, 5.341, 3.147], [-5.036, 6.231, 3.147], [-1.259, 5.341, 3.147], [-2.518, 2.67, 3.147], [-8.812, 8.902, 3.147], [-7.553, 9.792, 3.147], [-1.259, 1.78, 3.147], [0.0, 2.67, 3.147], [-5.04, 3.556, 4.401], [-8.816, 8.011, 4.392], [1.255, 4.448, 4.41], [-3.78, 8.01, 4.402], [-3.788, 4.446, 4.411], [-0.007, -0.002, 4.403], [-0.002, 3.555, 4.404], [-6.292, 8.026, 4.411], [-5.04, 7.127, 4.412], [-7.55, 7.13, 4.406], [-1.266, 4.437, 4.416], [-2.531, 3.553, 4.414], [1.253, 1.779, 5.661], [-2.518, 6.21, 5.66], [0.012, 2.655, 5.662], [-6.296, 8.949, 5.678], [-7.57, 9.791, 5.673], [-6.292, 5.359, 5.676], [-2.513, 2.631, 5.684], [-1.245, 1.775, 5.684], [-3.772, 5.364, 5.683], [-5.044, 6.222, 5.689], [-7.542, 6.235, 5.713], [-1.265, 5.35, 5.714], [-5.027, 3.604, 6.816], [-3.786, 4.402, 6.827], [-5.026, 7.191, 6.847], [-3.769, 7.971, 6.852], [-1.267, 4.351, 6.878], [-7.548, 7.229, 6.879], [-8.812, 7.962, 6.9], [-0.001, 3.602, 6.892], [-6.286, 8.041, 6.914], [-2.524, 3.565, 6.915], [-7.566, 10.66, 6.962], [-1.247, 0.907, 6.98], [-7.808, 8.903, 8.607], [-1.082, 2.765, 8.621], [-4.135, 3.59, 8.736], [-4.79, 8.043, 8.758], [0.179, 0.613, 9.45], [-3.623, 5.908, 9.558], [-0.475, 5.014, 9.564], [-6.755, 6.763, 9.6], [0.749, 2.884, 10.462], [-5.535, 4.655, 10.608], [-2.371, 3.761, 10.595], [-6.185, 9.111, 10.603], [-1.241, 1.62, 11.553], [-8.177, 7.862, 11.564], [-5.014, 6.963, 11.611], [-1.868, 6.075, 11.604], [-0.696, 3.917, 12.536], [-3.851, 4.814, 12.574], [-7.002, 5.707, 12.567], [-7.653, 10.164, 12.522], [-2.67, 2.647, 13.528], [-3.302, 7.101, 13.549], [-6.464, 7.996, 13.525], [0.463, 1.759, 13.515], [0.992, 4.061, 14.516], [-2.144, 4.947, 14.538], [-5.291, 5.838, 14.545], [-8.449, 6.732, 14.51], [-0.999, 2.801, 15.524], [-4.131, 3.69, 15.539], [-4.757, 8.135, 15.531], [-7.918, 9.03, 15.505], [-0.454, 5.092, 16.514], [-3.568, 5.967, 16.531], [-6.736, 6.863, 16.489], [0.183, 0.633, 16.48]]}, "structure_relaxed_in_r2scan": {"lattice_angstrom": [[2.518, 3.561, 0.0], [-10.071, 7.121, 0.0], [-0.982, -0.773, 29.03]], "species": ["W", "W", "W", "W", "Si", "Si", "Si", "Si", "Si", "Si", "Si", "Si", "W", "W", "W", "W", "C", "C", "C", "C", "C", "C", "C", "C", "C", "C", "C", "C", "C", "C", "C", "C", "C", "C", "C", "C", "C", "C", "C", "C", "C", "C", "C", "C", "C", "C", "C", "C", "C", "C", "C", "C", "C", "C", "C", "C", "C", "C", "C", "C", "C", "C", "C", "C", "C", "C", "C", "C", "C", "C", "C", "C", "C", "C", "C", "C", "C", "C", "C", "C", "C", "C", "C", "C", "C", "C", "C", "C", "C", "C", "C", "C", "C", "C", "C", "C", "C", "C", "C", "C", "C", "C", "C", "C", "C", "C", "C", "C", "C", "C", "C", "C", "C", "C", "C", "C", "C", "C", "C", "C", "C", "C", "C", "C", "C", "C", "C", "C", "C", "C", "C", "C", "C", "C", "C", "C", "C", "C", "C", "C", "C", "C", "C", "C", "C", "C", "C", "C", "C", "C", "C", "C", "C", "C", "C", "C", "C", "C", "C", "C", "W", "W", "W", "W", "Si", "Si", "Si", "Si", "Si", "Si", "Si", "Si", "W", "W", "W", "W", "Si", "Si", "Si", "Si", "Si", "Si", "Si", "Si", "W", "W", "W", "W", "Si", "Si", "Si", "Si", "Si", "Si", "Si", "Si"], "cartesian_positions_angstrom": [[-7.663, 6.407, -11.579], [1.81, 3.727, -11.582], [-4.497, 5.487, -11.556], [-1.381, 4.616, -11.53], [-3.972, 7.772, -10.591], [-0.184, 2.451, -10.597], [-7.119, 8.719, -10.539], [-3.373, 3.362, -10.437], [-5.951, 6.604, -9.634], [0.35, 4.848, -9.66], [-8.998, 7.482, -9.487], [-2.817, 5.628, -9.428], [-5.318, 8.814, -8.726], [1.514, 2.79, -8.695], [-1.409, 3.414, -8.604], [-4.884, 4.481, -8.578], [-1.272, 5.354, -6.972], [-2.508, 6.255, -6.956], [0.005, 2.68, -6.899], [-6.289, 5.344, -6.888], [-2.505, 2.637, -6.901], [-3.799, 5.395, -6.881], [-5.042, 6.162, -6.835], [-1.247, 1.856, -6.888], [-6.298, 8.942, -6.838], [-7.547, 6.174, -6.827], [1.268, 1.823, -6.826], [-7.56, 9.735, -6.818], [-1.253, 0.884, -5.698], [-5.038, 7.144, -5.683], [-1.269, 4.462, -5.688], [-7.547, 7.134, -5.687], [-8.818, 7.988, -5.684], [-0.0, 3.603, -5.681], [-5.027, 3.561, -5.665], [-6.291, 7.998, -5.66], [-3.769, 7.984, -5.659], [-0.002, 0.018, -5.666], [-2.523, 3.571, -5.673], [-3.773, 4.448, -5.664], [-0.001, 2.682, -4.415], [-5.03, 6.218, -4.404], [-7.555, 6.229, -4.405], [-1.261, 1.796, -4.415], [-1.261, 5.344, -4.409], [-2.523, 2.676, -4.409], [-6.295, 5.34, -4.405], [-2.511, 6.232, -4.406], [-6.296, 8.901, -4.4], [-7.558, 9.796, -4.402], [1.255, 1.786, -4.406], [-3.768, 5.342, -4.401], [-7.553, 7.121, -3.147], [-6.294, 8.011, -3.147], [-2.518, 7.121, -3.147], [-3.777, 4.451, -3.147], [-5.036, 7.121, -3.147], [-3.777, 8.011, -3.147], [-2.518, 3.561, -3.147], [-1.259, 4.451, -3.147], [-7.553, 10.682, -3.147], [-8.812, 8.011, -3.147], [0.0, 3.561, -3.147], [-1.259, 0.89, -3.147], [-6.294, 8.902, -1.888], [-7.553, 6.231, -1.888], [-3.777, 5.341, -1.888], [-2.518, 6.231, -1.888], [-6.294, 5.341, -1.888], [-5.036, 6.231, -1.888], [-1.259, 5.341, -1.888], [-2.518, 2.67, -1.888], [-8.812, 8.902, -1.888], [-7.553, 9.792, -1.888], [-1.259, 1.78, -1.888], [0.0, 2.67, -1.888], [-7.553, 7.121, -0.629], [-6.294, 8.011, -0.629], [-2.518, 7.121, -0.629], [-3.777, 4.451, -0.629], [-5.036, 7.121, -0.629], [-3.777, 8.011, -0.629], [-2.518, 3.561, -0.629], [-1.259, 4.451, -0.629], [-7.553, 10.682, -0.629], [-8.812, 8.011, -0.629], [0.0, 3.561, -0.629], [1.259, 4.451, -0.629], [-6.294, 8.902, 0.629], [-7.553, 6.231, 0.629], [-3.777, 5.341, 0.629], [-2.518, 6.231, 0.629], [-6.294, 5.341, 0.629], [-5.036, 6.231, 0.629], [-1.259, 5.341, 0.629], [-2.518, 2.67, 0.629], [-8.812, 8.902, 0.629], [-7.553, 9.792, 0.629], [-1.259, 1.78, 0.629], [0.0, 2.67, 0.629], [-7.553, 7.121, 1.888], [-6.294, 8.011, 1.888], [-2.518, 7.121, 1.888], [-3.777, 4.451, 1.888], [-5.036, 7.121, 1.888], [-3.777, 8.011, 1.888], [-2.518, 3.561, 1.888], [-1.259, 4.451, 1.888], [-7.553, 10.682, 1.888], [-8.812, 8.011, 1.888], [0.0, 3.561, 1.888], [1.259, 4.451, 1.888], [-6.294, 8.902, 3.147], [-7.553, 6.231, 3.147], [-3.777, 5.341, 3.147], [-2.518, 6.231, 3.147], [-6.294, 5.341, 3.147], [-5.036, 6.231, 3.147], [-1.259, 5.341, 3.147], [-2.518, 2.67, 3.147], [-8.812, 8.902, 3.147], [-7.553, 9.792, 3.147], [-1.259, 1.78, 3.147], [0.0, 2.67, 3.147], [-5.034, 3.561, 4.397], [-8.818, 8.011, 4.404], [1.255, 4.448, 4.409], [-3.778, 8.013, 4.399], [-3.774, 4.444, 4.404], [-0.009, 0.003, 4.407], [0.002, 3.553, 4.411], [-6.293, 8.019, 4.409], [-5.037, 7.127, 4.402], [-7.555, 7.136, 4.401], [-1.259, 4.434, 4.412], [-2.518, 3.548, 4.416], [1.261, 1.785, 5.666], [-2.517, 6.218, 5.66], [0.006, 2.657, 5.675], [-6.296, 8.935, 5.663], [-7.558, 9.796, 5.668], [-6.298, 5.358, 5.656], [-2.52, 2.627, 5.682], [-1.249, 1.772, 5.686], [-3.77, 5.366, 5.678], [-5.041, 6.222, 5.683], [-7.547, 6.218, 5.681], [-1.268, 5.349, 5.694], [-5.029, 3.622, 6.812], [-3.785, 4.413, 6.818], [-5.038, 7.18, 6.826], [-3.774, 7.973, 6.833], [-1.266, 4.377, 6.882], [-7.548, 7.188, 6.844], [-8.792, 7.963, 6.889], [-0.01, 3.596, 6.898], [-6.297, 8.01, 6.892], [-2.52, 3.559, 6.894], [-7.564, 10.665, 6.961], [-1.247, 0.884, 6.97], [-7.708, 8.901, 8.577], [-1.114, 2.84, 8.606], [-4.039, 3.477, 8.695], [-4.775, 8.154, 8.71], [0.286, 0.642, 9.423], [-3.598, 5.91, 9.475], [-0.362, 4.973, 9.657], [-6.632, 6.785, 9.646], [0.847, 2.902, 10.437], [-5.476, 4.671, 10.532], [-2.341, 3.812, 10.596], [-6.108, 9.181, 10.592], [-1.147, 1.649, 11.528], [-8.098, 7.902, 11.554], [-4.93, 6.983, 11.572], [-1.818, 6.1, 11.576], [-0.617, 3.944, 12.531], [-3.8, 4.844, 12.548], [-6.922, 5.733, 12.552], [-7.578, 10.203, 12.515], [-2.599, 2.67, 13.502], [-3.231, 7.121, 13.533], [-6.382, 8.022, 13.502], [0.547, 1.782, 13.517], [1.073, 4.087, 14.509], [-2.063, 4.968, 14.517], [-5.216, 5.86, 14.522], [-8.361, 6.755, 14.503], [-0.91, 2.824, 15.524], [-4.056, 3.713, 15.511], [-4.677, 8.154, 15.526], [-7.828, 9.055, 15.494], [-0.374, 5.11, 16.496], [-3.483, 5.973, 16.514], [-6.654, 6.882, 16.478], [0.292, 0.651, 16.477]]}}, {"contact_face": "(001)", "contact_strains_percent": [5.2, -0.8], "area_angstrom2": 53.8, "formula": "C180Si38W15", "electron_barrier_eV": 4.41, "hole_barrier_eV": 0.88, "interface_energy_J_per_m2": 4.83, "rough_electron_barriers_at_the_semiconductors_upper_and_lower_faces_from_the_field_in_its_middle_eV": [4.71, 4.12], "k_mesh": [4, 4, 1], "largest_force_eV_per_angstrom": 0.341, "relaxation_settled": true, "thickest_mixed_layer_angstrom": 0.0, "contact_atoms": 53, "contact_atoms_over_3.6_angstrom_from_the_semiconductors": 35, "structure_from_the_learned_potential": {"lattice_angstrom": [[0.0, 7.121, 0.0], [-7.553, 0.0, 0.0], [1.53, 0.696, 34.3]], "species": ["W", "W", "W", "W", "W", "Si", "Si", "Si", "Si", "Si", "Si", "Si", "Si", "Si", "C", "C", "C", "C", "C", "C", "C", "C", "C", "C", "C", "C", "C", "C", "C", "C", "C", "C", "C", "C", "C", "C", "C", "C", "C", "C", "C", "C", "C", "C", "C", "C", "C", "C", "C", "C", "C", "C", "C", "C", "C", "C", "C", "C", "C", "C", "C", "C", "C", "C", "C", "C", "C", "C", "C", "C", "C", "C", "C", "C", "C", "C", "C", "C", "C", "C", "C", "C", "C", "C", "C", "C", "C", "C", "C", "C", "C", "C", "C", "C", "C", "C", "C", "C", "C", "C", "C", "C", "C", "C", "C", "C", "C", "C", "C", "C", "C", "C", "C", "C", "C", "C", "C", "C", "C", "C", "C", "C", "C", "C", "C", "C", "C", "C", "C", "C", "C", "C", "C", "C", "C", "C", "C", "C", "C", "C", "C", "C", "C", "C", "C", "C", "C", "C", "C", "C", "C", "C", "C", "C", "C", "C", "C", "C", "C", "C", "C", "C", "C", "C", "C", "C", "C", "C", "C", "C", "C", "C", "C", "C", "C", "C", "C", "C", "C", "C", "C", "C", "C", "C", "C", "C", "C", "C", "C", "C", "C", "C", "C", "C", "Si", "Si", "Si", "Si", "Si", "Si", "Si", "Si", "Si", "W", "W", "W", "W", "W", "Si", "Si", "Si", "Si", "Si", "Si", "Si", "Si", "Si", "Si", "W", "W", "W", "W", "W", "Si", "Si", "Si", "Si", "Si", "Si", "Si", "Si", "Si", "Si"], "cartesian_positions_angstrom": [[-0.663, 4.025, -12.508], [-2.185, 6.92, -12.467], [-6.7, 1.136, -12.463], [-3.682, 2.633, -12.278], [-5.202, 5.427, -12.267], [-4.434, 0.469, -11.23], [-1.383, 1.903, -11.22], [-7.5, 6.155, -11.217], [-2.843, 4.792, -11.165], [-6.042, 3.257, -11.163], [-1.523, 5.898, -9.458], [-7.344, 2.082, -9.447], [-3.756, 2.464, -9.443], [-5.089, 5.536, -9.445], [-1.299, 4.421, -8.245], [-7.54, 3.576, -8.252], [-3.764, 0.885, -8.247], [-5.056, -0.005, -8.257], [-2.455, 0.039, -8.234], [-6.234, 4.418, -8.226], [-2.6, 3.582, -8.229], [-6.371, 0.838, -8.222], [-4.999, 3.506, -8.124], [-3.842, 4.487, -8.132], [-1.214, 0.886, -8.109], [-0.053, 0.002, -8.089], [-2.551, 2.683, -6.93], [-1.268, 1.831, -6.933], [-6.282, 5.33, -6.932], [-0.013, 6.179, -6.923], [-2.518, 6.235, -6.928], [-1.278, 5.312, -6.924], [-7.551, 2.695, -6.922], [-6.31, 1.773, -6.923], [-5.044, 6.251, -6.923], [-3.775, 1.746, -6.914], [-3.792, 5.374, -6.91], [-5.031, 2.62, -6.901], [-2.517, -0.003, -5.664], [-7.557, 3.558, -5.661], [-2.534, 3.566, -5.662], [-1.267, 0.9, -5.66], [-6.295, 4.442, -5.669], [-1.269, 4.446, -5.66], [-5.057, 0.004, -5.673], [-3.782, 0.864, -5.669], [-6.313, 0.885, -5.665], [-3.792, 4.458, -5.654], [-5.042, 3.545, -5.653], [-0.012, 7.11, -5.651], [-1.269, 1.786, -4.404], [-1.265, 5.34, -4.401], [-0.01, 2.67, -4.401], [-2.521, 6.224, -4.403], [-3.789, 5.344, -4.402], [-6.308, 1.781, -4.407], [-6.3, 5.34, -4.41], [-2.537, 2.666, -4.405], [-5.047, 6.234, -4.409], [-3.783, 1.764, -4.414], [-5.039, 2.659, -4.401], [-0.009, 6.226, -4.398], [0.0, 0.0, -3.147], [-1.259, 4.451, -3.147], [0.0, 3.561, -3.147], [-1.259, 0.89, -3.147], [-5.036, 0.0, -3.147], [-6.294, 4.451, -3.147], [-5.036, 3.561, -3.147], [-6.294, 0.89, -3.147], [-2.518, 0.0, -3.147], [-3.777, 4.451, -3.147], [-2.518, 3.561, -3.147], [-3.777, 0.89, -3.147], [-6.294, 1.78, -1.888], [0.0, 6.231, -1.888], [-6.294, 5.341, -1.888], [0.0, 2.67, -1.888], [-3.777, 1.78, -1.888], [-5.036, 6.231, -1.888], [-3.777, 5.341, -1.888], [-5.036, 2.67, -1.888], [-1.259, 1.78, -1.888], [-2.518, 6.231, -1.888], [-1.259, 5.341, -1.888], [-2.518, 2.67, -1.888], [-5.036, 3.561, -0.629], [-6.294, 0.89, -0.629], [-5.036, 0.0, -0.629], [-6.294, 4.451, -0.629], [-2.518, 3.561, -0.629], [-3.777, 0.89, -0.629], [-2.518, 0.0, -0.629], [-3.777, 4.451, -0.629], [0.0, 3.561, -0.629], [-1.259, 0.89, -0.629], [0.0, 0.0, -0.629], [-1.259, 4.451, -0.629], [-3.777, 5.341, 0.629], [-5.036, 2.67, 0.629], [-3.777, 1.78, 0.629], [-5.036, 6.231, 0.629], [-1.259, 5.341, 0.629], [-2.518, 2.67, 0.629], [-1.259, 1.78, 0.629], [-2.518, 6.231, 0.629], [-6.294, 5.341, 0.629], [-7.553, 2.67, 0.629], [-6.294, 1.78, 0.629], [-7.553, 6.231, 0.629], [-2.518, 0.0, 1.888], [-3.777, 4.451, 1.888], [-2.518, 3.561, 1.888], [-3.777, 0.89, 1.888], [0.0, 0.0, 1.888], [-1.259, 4.451, 1.888], [0.0, 3.561, 1.888], [-1.259, 0.89, 1.888], [-5.036, 0.0, 1.888], [-6.294, 4.451, 1.888], [-5.036, 3.561, 1.888], [-6.294, 0.89, 1.888], [-1.259, 1.78, 3.147], [-2.518, 6.231, 3.147], [-1.259, 5.341, 3.147], [-2.518, 2.67, 3.147], [-6.294, 1.78, 3.147], [-7.553, 6.231, 3.147], [-6.294, 5.341, 3.147], [-7.553, 2.67, 3.147], [-3.777, 1.78, 3.147], [-5.036, 6.231, 3.147], [-3.777, 5.341, 3.147], [-5.036, 2.67, 3.147], [-3.787, 4.457, 4.408], [-1.259, 4.456, 4.404], [-6.301, 0.896, 4.408], [-3.769, 0.897, 4.41], [-1.266, 0.902, 4.412], [-2.516, -0.004, 4.409], [-2.525, 3.575, 4.396], [-5.034, 0.012, 4.402], [-5.039, 3.564, 4.403], [-6.297, 4.452, 4.404], [-7.557, 3.562, 4.407], [-0.01, 7.126, 4.409], [-6.296, 1.782, 5.667], [-2.525, 2.686, 5.655], [-3.781, 5.341, 5.668], [-1.264, 1.794, 5.67], [-2.52, 6.234, 5.672], [-3.781, 1.788, 5.667], [-1.26, 5.339, 5.664], [-6.303, 5.343, 5.658], [-5.041, 6.237, 5.663], [-5.042, 2.68, 5.667], [-7.55, 2.68, 5.671], [-7.558, 6.242, 5.673], [-2.523, 3.55, 6.928], [-3.785, 4.444, 6.935], [-2.525, 7.121, 6.924], [-1.258, 0.888, 6.924], [-5.045, 0.014, 6.918], [-5.034, 3.566, 6.937], [-6.303, 0.909, 6.925], [-0.015, 3.578, 6.924], [-6.296, 4.457, 6.914], [-3.791, 0.886, 6.922], [-0.005, 0.01, 6.938], [-1.266, 4.453, 6.927], [-2.518, 2.622, 8.165], [-2.524, 6.195, 8.151], [-6.297, 1.835, 8.162], [-6.297, 5.372, 8.169], [-3.78, 5.325, 8.212], [-1.25, 1.755, 8.209], [-5.034, 2.697, 8.21], [-3.785, 1.767, 8.182], [-0.0, 2.709, 8.191], [-5.043, 6.26, 8.186], [-1.274, 5.322, 8.189], [-7.561, 6.242, 8.196], [-2.527, 3.448, 9.433], [-2.517, 7.015, 9.414], [-6.315, 1.0, 9.424], [-6.281, 4.563, 9.455], [-3.735, 4.399, 9.533], [-5.082, 3.604, 9.533], [-7.518, 3.63, 9.493], [-3.752, 0.839, 9.475], [-1.289, 0.827, 9.515], [-1.306, 4.395, 9.482], [-5.079, 0.063, 9.478], [-7.515, 0.042, 9.494], [-2.564, 1.853, 10.614], [-2.394, 5.475, 10.636], [-6.422, 2.53, 10.646], [-6.242, 6.189, 10.625], [-5.984, -0.309, 12.913], [-4.42, 4.002, 12.989], [-7.32, 2.515, 12.879], [-2.856, 1.194, 12.911], [-1.517, 5.487, 12.875], [-6.717, 4.696, 14.183], [-2.127, 3.316, 14.19], [-8.2, 0.442, 14.171], [-5.148, 1.845, 14.199], [-3.69, -0.953, 14.199], [-7.445, 2.574, 15.432], [-5.942, -0.276, 15.441], [-4.419, 4.005, 15.446], [-2.897, 1.164, 15.452], [-1.394, 5.434, 15.443], [-2.15, 3.303, 16.735], [-8.193, 0.447, 16.739], [-6.686, 4.718, 16.732], [-5.177, 1.875, 16.737], [-3.665, -0.968, 16.741], [-4.406, 4.014, 18.04], [-2.906, 1.168, 18.046], [-1.415, 5.439, 18.04], [-7.448, 2.588, 18.02], [-5.925, -0.264, 18.021], [-2.156, 3.307, 19.325], [-8.21, 0.458, 19.301], [-6.685, 4.723, 19.29], [-5.16, 1.87, 19.299], [-3.659, -0.978, 19.326], [-4.412, 4.018, 20.633], [-2.91, 1.161, 20.618], [-1.403, 5.426, 20.629], [-7.426, 2.588, 20.573], [-5.944, -0.266, 20.575]]}, "structure_relaxed_in_r2scan": {"lattice_angstrom": [[0.0, 7.121, 0.0], [-7.553, 0.0, 0.0], [1.518, 0.698, 34.09]], "species": ["W", "W", "W", "W", "W", "Si", "Si", "Si", "Si", "Si", "Si", "Si", "Si", "Si", "C", "C", "C", "C", "C", "C", "C", "C", "C", "C", "C", "C", "C", "C", "C", "C", "C", "C", "C", "C", "C", "C", "C", "C", "C", "C", "C", "C", "C", "C", "C", "C", "C", "C", "C", "C", "C", "C", "C", "C", "C", "C", "C", "C", "C", "C", "C", "C", "C", "C", "C", "C", "C", "C", "C", "C", "C", "C", "C", "C", "C", "C", "C", "C", "C", "C", "C", "C", "C", "C", "C", "C", "C", "C", "C", "C", "C", "C", "C", "C", "C", "C", "C", "C", "C", "C", "C", "C", "C", "C", "C", "C", "C", "C", "C", "C", "C", "C", "C", "C", "C", "C", "C", "C", "C", "C", "C", "C", "C", "C", "C", "C", "C", "C", "C", "C", "C", "C", "C", "C", "C", "C", "C", "C", "C", "C", "C", "C", "C", "C", "C", "C", "C", "C", "C", "C", "C", "C", "C", "C", "C", "C", "C", "C", "C", "C", "C", "C", "C", "C", "C", "C", "C", "C", "C", "C", "C", "C", "C", "C", "C", "C", "C", "C", "C", "C", "C", "C", "C", "C", "C", "C", "C", "C", "C", "C", "C", "C", "C", "C", "Si", "Si", "Si", "Si", "Si", "Si", "Si", "Si", "Si", "W", "W", "W", "W", "W", "Si", "Si", "Si", "Si", "Si", "Si", "Si", "Si", "Si", "Si", "W", "W", "W", "W", "W", "Si", "Si", "Si", "Si", "Si", "Si", "Si", "Si", "Si", "Si"], "cartesian_positions_angstrom": [[-0.643, 4.019, -12.278], [-2.147, 6.89, -12.222], [-6.697, 1.148, -12.214], [-3.685, 2.593, -12.089], [-5.163, 5.448, -12.067], [-4.414, 0.462, -11.105], [-1.396, 1.885, -10.994], [-7.446, 6.155, -10.98], [-2.935, 4.71, -11.056], [-5.918, 3.32, -11.051], [-1.72, 5.88, -9.546], [-7.123, 2.112, -9.537], [-3.698, 2.474, -9.437], [-5.126, 5.543, -9.435], [-1.292, 4.424, -8.271], [-7.524, 3.59, -8.268], [-3.754, 0.872, -8.244], [-5.052, 0.016, -8.243], [-2.466, 0.003, -8.2], [-6.221, 4.414, -8.23], [-2.593, 3.599, -8.226], [-6.336, 0.888, -8.198], [-4.98, 3.515, -8.133], [-3.834, 4.495, -8.129], [-1.23, 0.826, -8.084], [-0.018, 0.076, -8.07], [-2.536, 2.692, -6.946], [-1.257, 1.842, -6.961], [-6.277, 5.322, -6.946], [0.002, 6.175, -6.961], [-2.518, 6.215, -6.92], [-1.261, 5.309, -6.948], [-7.545, 2.706, -6.944], [-6.292, 1.793, -6.917], [-5.046, 6.256, -6.923], [-3.764, 1.755, -6.925], [-3.795, 5.373, -6.907], [-5.016, 2.636, -6.911], [-2.509, -0.001, -5.673], [-7.548, 3.575, -5.673], [-2.524, 3.562, -5.668], [-1.255, 0.894, -5.678], [-6.284, 4.449, -5.671], [-1.264, 4.443, -5.673], [-5.04, 0.008, -5.669], [-3.769, 0.882, -5.673], [-6.3, 0.894, -5.666], [-3.781, 4.454, -5.659], [-5.032, 3.551, -5.658], [-0.001, 7.119, -5.672], [-1.261, 1.78, -4.412], [-1.258, 5.342, -4.41], [-0.005, 2.673, -4.413], [-2.514, 6.233, -4.408], [-3.778, 5.343, -4.405], [-6.299, 1.785, -4.403], [-6.292, 5.339, -4.41], [-2.519, 2.671, -4.407], [-5.04, 6.235, -4.408], [-3.771, 1.772, -4.41], [-5.03, 2.666, -4.402], [0.002, 6.228, -4.411], [0.0, 0.0, -3.147], [-1.259, 4.451, -3.147], [0.0, 3.561, -3.147], [-1.259, 0.89, -3.147], [-5.036, 0.0, -3.147], [-6.294, 4.451, -3.147], [-5.036, 3.561, -3.147], [-6.294, 0.89, -3.147], [-2.518, 0.0, -3.147], [-3.777, 4.451, -3.147], [-2.518, 3.561, -3.147], [-3.777, 0.89, -3.147], [-6.294, 1.78, -1.888], [0.0, 6.231, -1.888], [-6.294, 5.341, -1.888], [0.0, 2.67, -1.888], [-3.777, 1.78, -1.888], [-5.036, 6.231, -1.888], [-3.777, 5.341, -1.888], [-5.036, 2.67, -1.888], [-1.259, 1.78, -1.888], [-2.518, 6.231, -1.888], [-1.259, 5.341, -1.888], [-2.518, 2.67, -1.888], [-5.036, 3.561, -0.629], [-6.294, 0.89, -0.629], [-5.036, 0.0, -0.629], [-6.294, 4.451, -0.629], [-2.518, 3.561, -0.629], [-3.777, 0.89, -0.629], [-2.518, 0.0, -0.629], [-3.777, 4.451, -0.629], [0.0, 3.561, -0.629], [-1.259, 0.89, -0.629], [0.0, 0.0, -0.629], [-1.259, 4.451, -0.629], [-3.777, 5.341, 0.629], [-5.036, 2.67, 0.629], [-3.777, 1.78, 0.629], [-5.036, 6.231, 0.629], [-1.259, 5.341, 0.629], [-2.518, 2.67, 0.629], [-1.259, 1.78, 0.629], [-2.518, 6.231, 0.629], [-6.294, 5.341, 0.629], [-7.553, 2.67, 0.629], [-6.294, 1.78, 0.629], [-7.553, 6.231, 0.629], [-2.518, 0.0, 1.888], [-3.777, 4.451, 1.888], [-2.518, 3.561, 1.888], [-3.777, 0.89, 1.888], [0.0, 0.0, 1.888], [-1.259, 4.451, 1.888], [0.0, 3.561, 1.888], [-1.259, 0.89, 1.888], [-5.036, 0.0, 1.888], [-6.294, 4.451, 1.888], [-5.036, 3.561, 1.888], [-6.294, 0.89, 1.888], [-1.259, 1.78, 3.147], [-2.518, 6.231, 3.147], [-1.259, 5.341, 3.147], [-2.518, 2.67, 3.147], [-6.294, 1.78, 3.147], [-7.553, 6.231, 3.147], [-6.294, 5.341, 3.147], [-7.553, 2.67, 3.147], [-3.777, 1.78, 3.147], [-5.036, 6.231, 3.147], [-3.777, 5.341, 3.147], [-5.036, 2.67, 3.147], [-3.779, 4.452, 4.412], [-1.256, 4.451, 4.405], [-6.292, 0.892, 4.407], [-3.78, 0.887, 4.404], [-1.262, 0.889, 4.408], [-2.52, -0.004, 4.408], [-2.517, 3.562, 4.406], [-5.036, -0.007, 4.413], [-5.035, 3.559, 4.41], [-6.295, 4.452, 4.408], [-7.553, 3.556, 4.409], [0.001, 7.124, 4.405], [-6.293, 1.782, 5.665], [-2.518, 2.668, 5.662], [-3.775, 5.342, 5.676], [-1.261, 1.776, 5.67], [-2.516, 6.229, 5.666], [-3.774, 1.779, 5.663], [-1.258, 5.338, 5.666], [-6.298, 5.339, 5.67], [-5.039, 6.225, 5.675], [-5.034, 2.667, 5.671], [-7.555, 2.666, 5.666], [-7.553, 6.233, 5.665], [-2.519, 3.547, 6.925], [-3.783, 4.438, 6.938], [-2.525, 7.113, 6.922], [-1.257, 0.881, 6.931], [-5.033, 0.002, 6.932], [-5.032, 3.563, 6.937], [-6.293, 0.898, 6.921], [-0.002, 3.564, 6.922], [-6.292, 4.458, 6.929], [-3.788, 0.884, 6.921], [-0.004, 0.005, 6.929], [-1.254, 4.439, 6.921], [-2.526, 2.621, 8.166], [-2.514, 6.184, 8.156], [-6.295, 1.826, 8.154], [-6.295, 5.384, 8.165], [-3.779, 5.316, 8.21], [-1.259, 1.759, 8.199], [-5.032, 2.692, 8.215], [-3.782, 1.746, 8.199], [-0.002, 2.696, 8.186], [-5.035, 6.252, 8.202], [-1.257, 5.307, 8.184], [-7.56, 6.252, 8.2], [-2.514, 3.449, 9.432], [-2.508, 7.013, 9.416], [-6.307, 1.004, 9.416], [-6.294, 4.562, 9.436], [-3.726, 4.383, 9.533], [-5.082, 3.625, 9.54], [-7.518, 3.624, 9.479], [-3.739, 0.824, 9.491], [-1.294, 0.835, 9.5], [-1.293, 4.388, 9.481], [-5.076, 0.07, 9.484], [-7.516, 0.056, 9.5], [-2.544, 1.857, 10.61], [-2.398, 5.485, 10.616], [-6.415, 2.526, 10.619], [-6.266, 6.156, 10.609], [-6.027, -0.282, 12.849], [-4.419, 4.012, 12.973], [-7.28, 2.487, 12.826], [-2.788, 1.172, 12.85], [-1.539, 5.521, 12.827], [-6.719, 4.707, 14.148], [-2.109, 3.306, 14.148], [-8.187, 0.444, 14.154], [-5.126, 1.829, 14.16], [-3.693, -0.937, 14.161], [-7.427, 2.578, 15.39], [-5.937, -0.275, 15.406], [-4.412, 4.006, 15.405], [-2.885, 1.166, 15.406], [-1.397, 5.435, 15.392], [-2.143, 3.297, 16.694], [-8.182, 0.444, 16.71], [-6.681, 4.712, 16.691], [-5.174, 1.869, 16.703], [-3.656, -0.976, 16.705], [-4.402, 4.002, 18.008], [-2.899, 1.161, 18.008], [-1.404, 5.434, 18.006], [-7.436, 2.582, 17.999], [-5.917, -0.274, 17.999], [-2.146, 3.293, 19.275], [-8.189, 0.447, 19.277], [-6.68, 4.716, 19.271], [-5.171, 1.867, 19.276], [-3.656, -0.978, 19.276], [-4.457, 4.02, 20.573], [-2.901, 1.156, 20.563], [-1.346, 5.414, 20.572], [-7.414, 2.562, 20.574], [-5.944, -0.248, 20.58]]}}], "notes_on_the_results": {"notes": ["at hole barriers under 0.59 eV the Fermi level is inside r²SCAN's own valence band, whose holes may hold the barrier up", "the search could add or remove atoms at the chemical potentials given, as if from a reservoir, and the interface energy includes what that gained; had the two crystals been their only source, with pure elements left over, the same cells would give 5.24 J/m², or less if those elements reacted in turn"]}, "run_times": ["structure search with the learned potential PET-MAD, 4 runs (196 to 236 atoms): 783 to 1,627 s each on 16 vCPUs (AMD EPYC, Intel Xeon).", "r²SCAN relaxation in our DFT code, 4 runs (196 to 236 atoms): 228 to 446 s each on 16 vCPUs (AMD EPYC, Intel Xeon).", "r²SCAN single point in our DFT code (196 atoms): 546 s on 16 vCPUs (Intel Xeon).", "r²SCAN single point in our DFT code, 3 runs (196 to 236 atoms): 109 to 137 s each on 16 vCPUs (AMD EPYC, Intel Xeon)."]}